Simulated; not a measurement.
{"formula": "Co3(AsO4)2", "space_group": "P2_1/c", "property": "magnetic ground state among collinear orders", "method": {"name": "r²SCAN+U (U = 2.3 eV on Co)", "program": "dft", "known_error": "On oxides and halides with a U in our tests, it told rightly whether a magnet has a net moment or is an antiferromagnet in 158 of 184, missed measured ordered moments by 0.3 μB on average, and gave an order to 10 of 11 that really have none. Its competing phases and elements may have used any of our builds. Put on one zero, their energies agreed within 0.13 meV per atom in nine of ten, but about one magnetic run in fifty ended in another state."}, "notes": ["The moments are spins alone, and a site's is that within a sphere whose radius is about 0.4 of its atom's shortest bond.", "A label such as Co1 counts that element's sites, in the structure's order.", "In our tests on oxides, the gap in r²SCAN with a U missed measured ones by 0.5 eV on average, and was about as often too wide as too narrow."], "caution": "Some of these results are doubtful; see the notes after them.", "values": {"magnetic_order": "antiferromagnetic", "kind_of_order_is_decided_in_this_method": true, "net_moment_μB_per_formula_unit": 0.0, "site_moments_μB": {"Co1": [2.59, -2.59], "Co2": [2.61, -2.61], "Co3": [2.6, -2.6], "O2": [0.03, -0.03], "O3": [0.05, -0.05], "O4": [0.06, -0.06], "O5": [0.05, -0.05], "O8": [0.03, -0.03]}, "list_of_orders": [{"order": "spins opposed in none of the Co1–Co2 pairs at 3.01 Å, all of the Co1–Co1 pairs at 3.02 Å, none of the Co2–Co3 pairs at 3.03 Å, none of the Co3–Co3 pairs at 3.19 Å and all of the Co1–Co2 pairs at 3.59 Å", "energy_meV_per_magnetic_atom": -6.8}, {"order": "the ground state's order (spins opposed in none of the Co1–Co2 pairs at 3.01 Å, none of the Co1–Co1 pairs at 3.02 Å, all of the Co2–Co3 pairs at 3.03 Å, all of the Co3–Co3 pairs at 3.19 Å and all of the Co1–Co2 pairs at 3.59 Å)", "energy_meV_per_magnetic_atom": -6.7}, {"order": "spins opposed in none of the Co1–Co2 pairs at 3.01 Å, none of the Co1–Co1 pairs at 3.02 Å, none of the Co2–Co3 pairs at 3.03 Å, none of the Co3–Co3 pairs at 3.19 Å and all of the Co1–Co2 pairs at 3.59 Å", "energy_meV_per_magnetic_atom": -6.2}, {"order": "spins opposed in all of the Co1–Co2 pairs at 3.01 Å, none of the Co1–Co1 pairs at 3.02 Å, none of the Co2–Co3 pairs at 3.03 Å, all of the Co3–Co3 pairs at 3.19 Å and all of the Co1–Co2 pairs at 3.59 Å", "energy_meV_per_magnetic_atom": -5.4}, {"order": "parallel spins", "energy_meV_per_magnetic_atom": 0}]}, "structure": {"cell": {"a": 5.835, "b": 9.711, "c": 10.34, "beta": 93.2}, "sites": [["Co", "4e", 0.1179, 0.1332, 0.4687], ["Co", "4e", 0.352, 0.1396, 0.2166], ["Co", "4e", 0.3541, 0.6224, 0.5578], ["As", "4e", 0.1287, 0.0538, 0.7967], ["As", "4e", 0.3649, 0.6557, 0.8812], ["O", "4e", 0.108, 0.0076, 0.1331], ["O", "4e", 0.1192, 0.0071, 0.6391], ["O", "4e", 0.1356, 0.2279, 0.8096], ["O", "4e", 0.1558, 0.729, 0.9655], ["O", "4e", 0.3652, 0.0175, 0.3816], ["O", "4e", 0.3734, 0.5131, 0.3767], ["O", "4e", 0.3824, 0.7219, 0.7304], ["O", "4e", 0.4022, 0.2419, 0.5467]], "relaxed_in": "r²SCAN+U (U = 2.3 eV on Co)", "starting_structure": "a calculated one from the Materials Project"}, "ground_state": {"method": "r²SCAN+U", "program": "dft", "energy_above_hull_meV_per_atom": 0}, "notes_on_the_results": {"notes": ["By their coarse meshes of k-points, the list's energies can be several meV off.", "Spins are parallel out to 3.01 Å, and opposed in all of the Co2–Co3 pairs at 3.03 Å and in all of the Co3–Co3 pairs at 3.19 Å.", "This is the lowest state found from 66 collinear starts. The list's distances and energies, per Co, are from rougher runs with fewer k-points, on the structure relaxed from parallel spins. With the full k-points, and relaxed only where that promised a gain, this state lies 6.7 meV per Co below parallel spins. Relaxing this order promised next to no gain, so its structure is the one to which the parallel start relaxed. The list leaves out further states, from −6.0 up.", "The electrons with a U may settle in several states, and this is the lowest that a search found in this cell."]}}